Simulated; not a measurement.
{"formula": "TiCo3Ga2", "space_group": "P4/mmm", "property": "magnetic ground state among collinear orders", "method": {"name": "r²SCAN", "program": "dft", "known_error": "On metals of V to Ni other than oxides and halides in our tests, it told rightly whether a magnet has a net moment or is an antiferromagnet in 82 of 96, made strong magnets' net moments 14% too large on average, and gave moments to 13 of 22 that have no magnetic order. Its competing phases and elements may have used any of our builds. Put on one zero, their energies agreed within 0.13 meV per atom in nine of ten, but about one magnetic run in fifty ended in another state."}, "notes": ["The moments are spins alone, and a site's is that within a sphere whose radius is about 0.4 of its atom's shortest bond.", "A label such as Co1 counts that element's sites, in the structure's order.", "r²SCAN puts the magnetic metals Cr, Fe and Co too low in energy beside many of their compounds, so one that has been made can seem unstable, most of all where that element is among its competing phases.", "Plain r²SCAN's moments in the antiferromagnetic metals that we tested were about right where the measured ones are large, but 1 to 2 μB too high where those are about 2 μB or less. Plain r²SCAN also gives moments, small or large, to many metals that have no magnetic order."], "caution": "Some of these results are doubtful; see the notes after them.", "values": {"magnetic_order": "antiferromagnetic", "kind_of_order_is_decided_in_this_method": true, "net_moment_μB_per_formula_unit": 0.0, "site_moments_μB": {"Co1": [0.96, -0.96], "Co2": [0.99, -0.99]}, "list_of_orders": [{"order": "the ground state's order (spins opposed in all of the Co1–Co2 pairs at 2.82 Å, all of the Co2–Co2 pairs at 2.85 Å and none of the Co1–Co1 pairs at 2.93 Å)", "energy_meV_per_magnetic_atom": -15.1}, {"order": "spins opposed in half of the Co1–Co2 pairs at 2.82 Å, all of the Co2–Co2 pairs at 2.85 Å and none of the Co1–Co1 pairs at 2.93 Å", "energy_meV_per_magnetic_atom": -9.3}, {"order": "spins opposed in all of the Co1–Co2 pairs at 2.82 Å, none of the Co2–Co2 pairs at 2.85 Å and none of the Co1–Co1 pairs at 2.93 Å", "energy_meV_per_magnetic_atom": -7.3}, {"order": "parallel spins", "energy_meV_per_magnetic_atom": 0}]}, "structure": {"cell": {"a": 2.963, "c": 8.352}, "sites": [["Ti", "1a", 0, 0, 0], ["Co", "1d", 0.5, 0.5, 0.5], ["Co", "2h", 0.5, 0.5, 0.1675], ["Ga", "2g", 0, 0, 0.3364]], "relaxed_in": "r²SCAN", "starting_structure": "a calculated one from the Alexandria database"}, "ground_state": {"method": "r²SCAN", "program": "dft", "energy_above_hull_meV_per_atom": 98}, "notes_on_the_results": {"notes": ["By their coarse meshes of k-points, the list's energies can be several meV off.", "Another structure of this formula, one from Alexandria in space group P-3m1, lies 73 meV per atom below the crystal.", "Spins are opposed in all of the Co1–Co2 pairs at 2.78 Å and in all of the Co2–Co2 pairs at 2.80 Å. The spins form alternating (001) layers, 2.8 Å apart.", "This is the lowest state found from 14 collinear starts. The list's distances and energies, per Co, are from rougher runs with fewer k-points, on the structure relaxed from parallel spins. With the two compared states relaxed and with the full k-points, this state lies 24 meV per Co below parallel spins. The list leaves out further states, from −2.8 up."]}}